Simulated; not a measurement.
{"formula": "Na2ZnSiS4", "space_group": "I-4", "property": "spin–orbit splittings at the band edges", "method": {"name": "r²SCAN with spin–orbit coupling", "program": "dft", "known_error": "In our tests on 11 semiconductors with no atom heavier than tellurium, r²SCAN's split-off energies were typically 5% under the measured ones (in Carrier and Wei, arXiv:cond-mat/0403409), while its gaps are usually too narrow, and its spin splittings have had only one test against measurement (Sakano et al., arXiv:1205.3005)."}, "notes": ["The bands, and so the gap, were made self-consistent with spin–orbit coupling, with no atom moved.", "Coordinates of k are in the reciprocal axes of the conventional cell.", "The remaining notes are on the crystal's structure and ground state.", "The gap in r²SCAN is typically 20 to 30% too narrow, by our tests."], "structure": {"cell": {"a": 6.283, "c": 8.927}, "sites": [["Na", "2a", 0, 0, 0], ["Na", "2c", 0, 0.5, 0.25], ["Zn", "2b", 0, 0, 0.5], ["Si", "2d", 0, 0.5, 0.75], ["S", "8g", 0.1785, 0.2718, 0.6256]], "relaxed_in": "r²SCAN", "starting_structure": "a calculated one, made by putting other elements into a structure from the Materials Project or the Crystallography Open Database and relaxing it with the learned potential PET-OMat"}, "values": {"r²SCAN_gap_without_the_coupling_eV": 3.89, "r²SCAN_gap_with_the_coupling_eV": 3.89, "valence_top_at": "zone-boundary point k = (0.5, 0.5, 0)", "conduction_bottom_at": "Γ", "valence_spin_splitting_meV": 0, "valence_spin_splitting_coefficient_α_eV_Å": "under 0.05", "conduction_spin_splitting_meV": 0, "conduction_spin_splitting_coefficient_α_eV_Å": "under 0.05"}, "ground_state": {"method": "r²SCAN", "program": "dft", "energy_above_hull_meV_per_atom": 17, "magnetic_order": "none"}, "notes_on_the_results": {"notes": ["Without the coupling, neither edge is a threefold level that lies clear of the other bands, so no split-off energy is given.", "Spins at the valence edge: the band's two branches lie within 1 meV of each other. Near the zone-boundary point k = (0.5, 0.5, 0) they have no splitting that is linear in k, or one with a coefficient under 0.05 eV Å. The fit gives about 0.026, which is too small to be resolved here.", "Spins at the conduction edge: the band's two branches lie within 1 meV of each other. Near Γ they have no splitting that is linear in k, or one with a coefficient under 0.05 eV Å."]}, "run_times": {"this_property": ["r²SCAN+SOC single point with band energies (8 atoms, 4×4×4 k-mesh, with a search for the band edges over many further k-points): 13 s on 16 vCPUs (Intel Xeon)."]}}